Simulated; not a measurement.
{"formula": "V2O3", "space_group": "C2/c", "property": "a calculation that gave no result", "of": "the bulk modulus, at the volume where the RPA's energy is least", "method": {"name": "the RPA on the bulk modulus, starting from the crystal as relaxed in r²SCAN+U (U = 1 eV on V)", "program": "Our DFT code; VASP 6.6.1", "in_general": "Exact exchange plus correlation in the random-phase approximation (RPA), on r²SCAN's orbitals, at five volumes, without vibrations. The ground state's own method gives the curve's shape. Against measurements listed by Goldzak et al. (2022) and Levämäki et al. (2014), it missed on average by 2% for seven simple insulators, 4% for ten nonmagnetic transition metals and 7% for five soft metals. r²SCAN missed by 3, 8 and 6%. VASP gives the exchange and correlation energies, or our DFT code for a soft metal, and in a check the other repeats them. Our own scripts choose the cells, combine and extrapolate the runs, and fit the curve."}, "notes": ["Its times may leave out other runs that it had begun."], "structure": {"cell": {"a": 8.631, "b": 5.074, "c": 5.545, "beta": 123.34}, "sites": [["V", "8f", 0.0955, 0.2469, 0.0482], ["O", "4e", 0, 0.0696, 0.25], ["O", "8f", 0.1527, 0.4, 0.7579]], "relaxed_in": "r²SCAN+U (U = 1 eV on V)", "starting_structure": "a measured one from the Crystallography Open Database"}, "notes_on_the_results": {"notes": ["The calculation failed at 3 of its 5 volumes, as at 10.14 Å³ per atom. Started afresh, as the RPA's runs are, r²SCAN didn't reach the state that it was relaxed in. It gave up to 1.6 μB on an atom, and no gap."]}, "run_times": {"this_calculation": ["Our DFT code, r²SCAN+U relaxation in a fixed cell, 9 runs (20 atoms, 200 k-points, spin-polarised): from 33 s (1 step) to 3.6 min (7 steps) on 16 vCPUs, summing to 17 min."]}}